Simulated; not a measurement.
{"formula": "CrIr5", "space_group": "P-62m", "property": "electric field gradients and quadrupole couplings", "method": {"name": "r²SCAN", "program": "dft", "known_error": "These runs use the DFT code's usual PAW data, as the ground state did."}, "notes": ["The gradients are for atoms at rest. Vzz is the tensor's principal value of largest size. A coupling is the size of eQVzz/h, for the isotope's tabulated quadrupole moment Q (Stone, IAEA, INDC(NDS)-0833, 2021). A site's number counts its element's sites in the structure's order.", "Spin–orbit coupling is left out, which can move the gradients at and beside Ir. In our tests it moved some heavy elements' by next to nothing, and Bi's in Bi₂Se₃ by over half.", "The gradients are those of the magnetic state, whose order, uneven filling of the orbitals or slight distortion can give a site a gradient or an asymmetry that the structure's symmetry forbids. Where it makes a site's atoms differ, the largest is given. An NQR line leaves out the hyperfine field of that order, which would split it.", "The remaining notes are on the crystal's structure and ground state.", "r²SCAN puts the magnetic metals Cr, Fe and Co too low in energy beside many of their compounds, so one that has been made can seem unstable, most of all where that element is among its competing phases.", "r²SCAN can give a metal moments that are too large, or that the real one lacks, and can choose the wrong order."], "caution": "Some of these results are doubtful; see the notes after them.", "structure": {"cell": {"a": 4.717, "c": 4.339}, "sites": [["Cr", "1a", 0, 0, 0], ["Ir", "2c", "1/3", "2/3", 0], ["Ir", "3g", 0.333, 0, 0.5]], "relaxed_in": "r²SCAN", "starting_structure": "a calculated one from the Alexandria database"}, "values": {"sites": {"Cr": {"Vzz_1e21_V_per_m2": 0.54, "asymmetry": 0.34, "isotope": "53Cr", "quadrupole_coupling_size_MHz": 1.95, "highest_NQR_line_MHz": 0.995}, "Ir1": {"Vzz_1e21_V_per_m2": 1.68, "asymmetry": 0.77, "Vzz_axis": "along c", "isotope": "191Ir", "quadrupole_coupling_size_MHz": 33.2, "highest_NQR_line_MHz": 18.2}, "Ir2": {"Vzz_1e21_V_per_m2": 3.15, "asymmetry": 0.49, "Vzz_axis": "at right angles to c (towards a neighbouring Ir)", "isotope": "191Ir", "quadrupole_coupling_size_MHz": 62.1, "highest_NQR_line_MHz": 32.3}}}, "ground_state": {"method": "r²SCAN", "program": "dft", "energy_above_hull_meV_per_atom": 86, "magnetic_order": "antiferromagnetic"}, "notes_on_the_results": {"notes": ["By Löwdin's projections in the DFT code, Ir1's d orbitals hold 7.87 electrons, and dxy + dx²−y² − (dxz + dyz)/2 − dz² is +0.13, with z along the axis of Vzz; Ir2's d orbitals hold 7.86 electrons, and dxy + dx²−y² − (dxz + dyz)/2 − dz² is +0.04, with z along the axis of Vzz. These counts move charge from anions to cations, so they compare only between sites with like neighbours, and to about 0.03 electron. A positive imbalance makes Vzz more positive, but uneven p orbitals, which aren't counted, often outweigh it.", "The gradient at Ir1 and Ir2 is less sure than the known error says.", "At Cr, a coarser mesh of k-points may change the gradient by up to a quarter, or by 0.04 × 10²¹ V/m² where it is small.", "The remaining notes are on the crystal's structure and ground state.", "Another structure of this formula, one from Alexandria in space group Cmmm, lies 63 meV per atom below the crystal.", "A non-collinear magnetic order, of which none was calculated, is likely to be lower."]}, "run_times": {"this_property": ["r²SCAN single point with electric field gradients (12 atoms, 1,100 k-points, spin-polarised): 54 s on 16 vCPUs (Intel Xeon).", "r²SCAN single point with electric field gradients on a coarser k-mesh as a check (12 atoms, 540 k-points, spin-polarised): 2.2 min on 4 vCPUs (Intel Xeon).", "r²SCAN single point (12 atoms, 540 k-points, spin-polarised): 33 s on 16 vCPUs (AMD EPYC).", "Together these used 32 vCPU-minutes."]}}